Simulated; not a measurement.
{"formula": "BaAl2Si2", "space_group": "P-3m1", "property": "optical response and colour of a metal", "method": {"name": "r²SCAN", "program": "dft", "known_error": "In our tests on 21 metals, its reflectance near 633 nm missed the measured one by 4 percentage points in the median, but by 19 to 28 in copper, TiN and AuAl₂, and in an earlier test by 38 in VN."}, "notes": ["The spectrum is that of independent particles, without local fields or spin–orbit coupling. The free electrons' damping isn't calculated, but taken as 0.1 eV. The transitions between bands are smeared by 0.1 eV, and their lifetimes, which would smooth peaks and dips, are left out.", "A reflectance is a flat surface's at normal incidence, and the colour is that of its mirror reflection in daylight. They and ε are means over polarisations. The film is free-standing and has that mean ε, and the sunlight is AM1.5G. The sphere is far smaller than the wavelength, and a value for a range is a mean over photon energy."], "caution": "Some of these results are doubtful; see the notes after them.", "structure": {"cell": {"a": 4.24, "c": 7.794}, "sites": [["Ba", "1a", 0, 0, 0], ["Al", "2d", "1/3", "2/3", 0.3797], ["Si", "2d", "1/3", "2/3", 0.7115]], "relaxed_in": "r²SCAN", "starting_structure": "a calculated one from the Alexandria database"}, "values": {"unscreened_plasma_energy_of_free_electrons_eV": null, "polarisation_of_plasmon_and_onset": "none, as they are those of the mean ε", "lowest_plasmon_eV": null, "interband_onset_eV": null, "reflectance_percent": {"450 nm": 49, "550 nm": 41, "633 nm": 39, "650 nm": 39}, "permittivity_at_633_nm": {"ε1": 14, "ε2": 8.1}, "interband_ε2": {"0.5 eV": 1.0, "0.75 eV": 0.82, "1 eV": 11, "1.25 eV": 13, "1.5 eV": 9.3, "2 eV": 8.1, "3 eV": 18, "5 eV": 8.9}, "colour_CIELAB": {"L*": 70, "a*": -1, "b*": -7, "C*": 8}, "sunlight_absorbed_by_an_opaque_piece_percent": 58, "daylight_through_a_10_nm_film_percent": 33, "width_of_hyperbolic_range_eV": 0.0, "absorption_of_a_small_sphere_in_water_um2_per_um3": {"400 to 700 nm": 6.9, "700 to 1350 nm": 3.3}, "mean_interband_ε2_from_800_to_2500_nm": 7.5}, "ground_state": {"method": "r²SCAN", "program": "dft", "energy_above_hull_meV_per_atom": 29, "magnetic_order": "none"}, "notes_on_the_results": {"notes": ["In this method it is a semimetal, whose few free carriers depend on how the Fermi level is smeared. Their plasma energy comes out about 1.4 eV (1.5 across c and 0.8 along c), which is too rough to count as a value, and the plasmon gets none either.", "Up to 8 eV, the mean ε₂ of the transitions between bands has local peaks of 14 at 1.2 eV, 21 at 2.7 eV and 22 at 3.8 eV. It is already over 1 at 0.3 eV, the lowest energy that is looked at, so no onset is given. But it falls under 1 higher up. Counting only energies below 5 eV, it stays there longest from 0.51 eV, and that stretch ends at 0.77 eV.", "The absorption of a small sphere of it in water has no strong, clear peak between 0.5 and 5 eV, but rises to 47 μm² per μm³ by 5 eV. The sphere's plasmon needs ε₁ near −3.5 and a small ε₂.", "From 3.73 eV to 4.30 eV, ε₁ is negative for one polarisation and positive for another, and that is the widest of several such stretches. But to count as hyperbolic it has to be larger in size than ε₂ in both, and no such range is 0.05 eV wide. Within that stretch it comes nearest at 4.02 eV, where ε is −5.1 + 19i across c and 6.7 + 24i along c.", "The remaining notes are on the crystal's structure and ground state.", "The crystal lies 29 meV per atom above another structure of this formula, a measured one (COD 4308097) in space group Pnma."]}, "run_times": {"this_property": ["r²SCAN single point with independent-particle optics (5 atoms, 576 k-points, 53 bands, k·p interpolation between the k-points): 33 s on 4 vCPUs (Intel Xeon)."]}}